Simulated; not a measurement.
{"formula": "LaCr2Si2C", "space_group": "P4/mmm", "property": "surface energy and work function", "of": {"face": "(1 0 1)", "terminations": ["CrC, with Si at 0.74 Å beneath it as cut", "Si, with LaCr at 0.88 Å beneath it as cut"]}, "method": {"name": "r²SCAN on a slab", "program": "dft", "known_error": "In our r²SCAN tests on four faces of Fe and Ni, work functions were 0.25 to 1.0 eV too low, and Fe's mean surface energy matched measurement; other magnets' are untested."}, "notes": ["The slab was started in the crystal's magnetic order, and no other was tried at the face.", "The surface stress is rough: in our test on one face of a metal, it went from 0.8 to 1.9 N/m with the mesh and the thickness.", "The moments are sizes, for each element's outermost atoms, however deep those lie. Each is within a sphere whose radius is about 0.4 of its atom's shortest bond, so a change in that bond at the face changes the value by that alone.", "The cut breaks 14.5 La–Cr (3.43 Å), 14.5 La–Si (3.11 Å), 7.2 Cr–Cr (2.84 Å), 7.2 Cr–Si (2.51 Å), 3.6 Cr–C (2.01 Å), 3.6 La–C (2.79 Å), 3.6 La–La (4.02 Å) and 3.6 Si–Si (2.55 Å) bonds per nm², for the two new faces together.", "The slab's two sides differ, so its energy and stress are their means, and any pair of numbers is in the order of the terminations.", "The slab is bare and stoichiometric. A learned potential (PET-OMat) chose its cut and starting positions, from which r²SCAN relaxed it, with its middle held. A reconstruction may have been missed, and no other thickness was tried.", "The remaining notes are on the crystal's structure and ground state.", "r²SCAN puts the magnetic metals Cr, Fe and Co too low in energy beside many of their compounds, so one that has been made can seem unstable, most of all where that element is among its competing phases.", "r²SCAN can give a metal moments that are too large, or that the real one lacks, and can choose the wrong order."], "values": {"mean_surface_energy_J_per_m2": 1.54, "work_function_eV": [4.56, 3.93], "mean_tensile_surface_stress_averaged_over_directions_N_per_m": 0.2, "outer_atoms_move_out_from_slab_middle_A": [{"Cr": -0.13, "C": -0.08}, {"Si": -0.04}], "moment_within_spheres_of_topmost_atoms_μB": [{"Cr": 2.35}, {"Cr": 1.73}], "their_moment_within_spheres_in_the_crystal_μB": [{"Cr": 1.54}, {"Cr": 1.54}]}, "structure": {"cell": {"a": 4.017, "c": 5.572}, "sites": [["La", "1a", 0, 0, 0], ["Cr", "2e", 0, 0.5, 0.5], ["Si", "2h", 0.5, 0.5, 0.2287], ["C", "1b", 0, 0, 0.5]], "relaxed_in": "r²SCAN", "starting_structure": "a calculated one from the Materials Project", "slab": {"atoms": 48, "thickness_A": 13.0, "surface_cell": {"a": 4.02, "b": 13.74, "gamma": 90.0}}}, "ground_state": {"method": "r²SCAN", "program": "dft", "energy_above_hull_meV_per_atom": 26, "magnetic_order": "antiferromagnetic"}, "notes_on_the_results": {"notes": ["Another cut of this face gives 1.53 J/m²."]}, "run_times": {"this_property": ["The learned potential PET-OMat, first guess at the structure, which DFT may not use (12 atoms): 8 s on 4 vCPUs (AMD EPYC).", "The learned potential PET-OMat, screening and relaxations of candidate slabs, 3 runs (at most 96 atoms): from 41 s (1 face) to 3.6 min (12 faces) on 16 vCPUs (AMD EPYC), summing to 5.0 min.", "r²SCAN relaxation in a fixed cell, 6 runs (spin-polarised, cell with vacuum): from 21 s (12 atoms, 81 k-points, 4 steps) to 3.6 min (48 atoms, 27 k-points, 5 steps) on 16 vCPUs, summing to 9.2 min.", "r²SCAN single point, 10 runs (spin-polarised): from 19 s (12 atoms, 196 k-points, cell with vacuum) to 3.4 min (48 atoms, 56 k-points, cell with vacuum) on 16 vCPUs (AMD EPYC), summing to 13 min.", "Together these used 7.2 vCPU-hours.", "These runs were for 6 cuts of its faces together."]}}